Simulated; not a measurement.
{"formula": "Ba6Al4(B6O13)(B6O14)(BO3)2", "space_group": "P-1", "property": "relaxed structure and ground state", "method": {"name": "rVV10", "program": "VASP 6.6.1", "in_general": "The crystal is relaxed with density functional theory in VASP, a plane-wave PAW code, using rVV10, a nonlocal van der Waals functional, with spin. DFT starts from a learned potential's guess (PET-MAD or PET-OMat) where that lies near the starting structure, and from the starting structure too where the guess goes far. A few collinear magnetic orders are tried wherever a moment survives, and the relaxation keeps the starting symmetry unless such an order lowers it. All this is at 0 K, for perfectly ordered crystals, without zero-point energy, spin–orbit coupling or a Hubbard U. VASP gives the energies, forces and stresses, and our own optimiser moves the atoms and the cell, with the stress corrected for the finite cutoff."}, "structure": {"cell": {"a": 7.073, "b": 13.953, "c": 14.838, "alpha": 86.38, "beta": 89.08, "gamma": 83.34}, "sites": [["Ba", "2i", 0.0416, 0.1474, 0.242], ["Ba", "2i", 0.0491, 0.6414, 0.2418], ["Ba", "2i", 0.2119, 0.9064, 0.4539], ["Ba", "2i", 0.2182, 0.4095, 0.4533], ["Ba", "2i", 0.4248, 0.8886, 0.1746], ["Ba", "2i", 0.436, 0.3922, 0.1708], ["Al", "2i", 0.0506, 0.5932, 0.9655], ["Al", "2i", 0.0623, 0.1759, 0.9571], ["Al", "2i", 0.2811, 0.6427, 0.627], ["Al", "2i", 0.2879, 0.1415, 0.6275], ["B", "2i", -0.0005, 0.6094, 0.7701], ["B", "2i", 0.0109, 0.1136, 0.7728], ["B", "2i", 0.1546, 0.6728, 0.4451], ["B", "2i", 0.1584, 0.1713, 0.4464], ["B", "2i", 0.2322, 0.3649, 0.9333], ["B", "2i", 0.2525, 0.8644, 0.9246], ["B", "2i", 0.4156, 0.4457, 0.6478], ["B", "2i", 0.42, 0.116, 0.0344], ["B", "2i", 0.4233, 0.6282, 0.034], ["B", "2i", 0.4279, 0.9446, 0.6473], ["B", "2i", 0.4262, 0.7252, 0.3388], ["B", "2i", 0.4272, 0.2281, 0.3386], ["B", "2i", 0.4769, 0.3723, 0.8036], ["B", "2i", 0.4975, 0.1265, 0.1994], ["O", "2i", 0.0492, 0.3645, 0.1416], ["O", "2i", 0.049, 0.8478, 0.1433], ["O", "2i", 0.0679, 0.8599, 0.9464], ["O", "2i", 0.0684, 0.5951, 0.4257], ["O", "2i", 0.0765, 0.0934, 0.4233], ["O", "2i", 0.0794, 0.3015, 0.9634], ["O", "2i", 0.0898, 0.9507, 0.2637], ["O", "2i", 0.1036, 0.4508, 0.2717], ["O", "2i", 0.1199, 0.46, 0.9514], ["O", "2i", 0.1461, 0.6562, 0.7279], ["O", "2i", 0.1656, 0.1532, 0.7318], ["O", "2i", 0.1661, 0.1994, 0.5345], ["O", "2i", 0.1736, 0.7039, 0.5314], ["O", "2i", 0.2234, 0.7308, 0.3727], ["O", "2i", 0.2299, 0.2326, 0.3777], ["O", "2i", 0.2873, 0.6278, 0.9703], ["O", "2i", 0.2971, 0.1141, 0.9652], ["O", "2i", 0.293, 0.35, 0.8409], ["O", "2i", 0.3085, 0.8602, 0.8356], ["O", "2i", 0.343, 0.5224, 0.592], ["O", "2i", 0.3509, 0.021, 0.5929], ["O", "2i", 0.372, 0.1023, 0.1242], ["O", "2i", 0.3928, 0.5996, 0.1242], ["O", "2i", 0.3896, 0.8737, 0.9901], ["O", "2i", 0.4004, 0.3464, 0.9946], ["O", "2i", 0.4067, 0.2112, 0.24], ["O", "2i", 0.4172, 0.7083, 0.2406], ["O", "2i", 0.4458, 0.8534, 0.6151], ["O", "2i", 0.4531, 0.3563, 0.6121], ["O", "2i", 0.4492, 0.4589, 0.7377], ["O", "2i", 0.4864, 0.9587, 0.7342], ["O", "2i", 0.4924, 0.8179, 0.3519], ["O", "2i", 0.5022, 0.6801, 0.6521]], "relaxed_in": "rVV10", "starting_structure": "a measured one from the Crystallography Open Database", "before_relaxation": {"space_group": "P-1", "cell": {"a": 7.007, "b": 13.88, "c": 14.702, "alpha": 86.48, "beta": 88.99, "gamma": 83.46}, "sites": [["Ba", "2i", 0.0414, 0.1458, 0.2423], ["Ba", "2i", 0.0496, 0.6409, 0.242], ["Ba", "2i", 0.2122, 0.9055, 0.4539], ["Ba", "2i", 0.2159, 0.408, 0.4531], ["Ba", "2i", 0.428, 0.8879, 0.175], ["Ba", "2i", 0.4365, 0.3904, 0.172], ["Al", "2i", 0.0504, 0.5927, 0.965], ["Al", "2i", 0.0606, 0.1786, 0.9574], ["Al", "2i", 0.2824, 0.6418, 0.6267], ["Al", "2i", 0.2862, 0.1408, 0.6279], ["B", "2i", 0.0008, 0.6096, 0.7693], ["B", "2i", 0.009, 0.1146, 0.7731], ["B", "2i", 0.1579, 0.671, 0.4459], ["B", "2i", 0.1603, 0.1692, 0.4467], ["B", "2i", 0.2328, 0.3674, 0.932], ["B", "2i", 0.2532, 0.8631, 0.9257], ["B", "2i", 0.4165, 0.4451, 0.6478], ["B", "2i", 0.4184, 0.1189, 0.0344], ["B", "2i", 0.4239, 0.6253, 0.0346], ["B", "2i", 0.4251, 0.9444, 0.6487], ["B", "2i", 0.4297, 0.7249, 0.3384], ["B", "2i", 0.431, 0.2268, 0.3397], ["B", "2i", 0.4791, 0.3731, 0.8033], ["B", "2i", 0.4978, 0.1275, 0.1992], ["O", "2i", 0.0455, 0.3628, 0.1416], ["O", "2i", 0.0495, 0.8474, 0.1429], ["O", "2i", 0.0704, 0.8541, 0.9475], ["O", "2i", 0.0718, 0.5944, 0.4251], ["O", "2i", 0.0781, 0.0927, 0.4229], ["O", "2i", 0.0804, 0.3062, 0.963], ["O", "2i", 0.0959, 0.9496, 0.2626], ["O", "2i", 0.1057, 0.45, 0.2699], ["O", "2i", 0.1167, 0.4602, 0.9514], ["O", "2i", 0.1481, 0.6542, 0.7271], ["O", "2i", 0.1618, 0.1524, 0.731], ["O", "2i", 0.1637, 0.197, 0.5353], ["O", "2i", 0.1713, 0.7014, 0.5326], ["O", "2i", 0.2299, 0.7291, 0.3744], ["O", "2i", 0.2335, 0.2306, 0.3796], ["O", "2i", 0.2888, 0.6241, 0.9712], ["O", "2i", 0.2939, 0.117, 0.9666], ["O", "2i", 0.2939, 0.3541, 0.84], ["O", "2i", 0.3095, 0.8564, 0.8363], ["O", "2i", 0.3438, 0.5227, 0.5926], ["O", "2i", 0.3489, 0.0215, 0.5949], ["O", "2i", 0.373, 0.1035, 0.1245], ["O", "2i", 0.3898, 0.5997, 0.1251], ["O", "2i", 0.3916, 0.869, 0.9908], ["O", "2i", 0.3989, 0.3515, 0.9935], ["O", "2i", 0.407, 0.2103, 0.2415], ["O", "2i", 0.4196, 0.7079, 0.2417], ["O", "2i", 0.4431, 0.8547, 0.616], ["O", "2i", 0.448, 0.356, 0.6131], ["O", "2i", 0.4587, 0.4586, 0.7366], ["O", "2i", 0.4843, 0.9577, 0.7363], ["O", "2i", 0.4966, 0.8169, 0.3523], ["O", "2i", 0.4998, 0.6813, 0.6508]]}}, "values": {"volume_Å3_per_atom": 12.73, "density_g_per_cm3": 3.69, "formation_energy_eV_per_atom": -2.89, "band_gap_eV": 4.23, "least_direct_gap_eV": 4.23, "magnetic_order": "none"}, "measured": ["The calculation began from the structure of COD 1560698 (Chen et al., Journal of Solid State Chemistry, 2016, doi:10.1016/j.jssc.2016.10.014)."], "notes_on_the_results": {"notes": ["Relaxed Ba₆Al₄(B₆O₁₃)(B₆O₁₄)(BO₃)₂: space group P-1, 114 atoms in the primitive cell, 12.73 Å³ per atom, 3.69 g/cm³", "Neighbours: Ba1 has 9 O at 2.73 to 3.30 Å [1 more O at 3.51 Å]. Ba2 has 9 O at 2.65 to 3.22 Å [1 more O at 3.56 Å]. Ba3 and Ba4 have 10 O at 2.69 to 3.41 Å [more O from 3.97 Å]. Ba5 has 9 O at 2.65 to 3.21 Å [1 more O at 3.70 Å]. Ba6 has 9 O (8 at 2.69 to 2.91 and 1 at 3.32 Å) [1 more O at 3.77 Å]. Al1 has 5 O at 1.79 to 1.99 Å. Al2, Al3 and Al4 have 4 O at 1.74 to 1.79 Å [AlO₄ tetrahedron, angles 103 to 117°]. B1, B2, B3, B4, B6, B7, B8, B9 and B10 have 3 O at 1.35 to 1.43 Å. B5, B11, B12, B13 and B14 have 4 O at 1.44 to 1.52 Å. O1, O10, O20 and O21 have 1 B at 1.36 to 1.41 Å, 1 Al at 1.77 to 1.79 Å (B–O–Al 124 to 135°) and 2 Ba (1 at 2.85 to 2.96 and 1 at 3.30 to 3.41 Å). O2, O11 and O12 have 1 B at 1.39 to 1.43 Å, 1 Al at 1.74 to 1.77 Å (B–O–Al 130 to 136°) and 2 Ba at 2.83 to 3.21 Å. O3, O13, O16 and O17 have 1 B at 1.35 to 1.39 Å, 1 Al at 1.75 to 1.80 Å (B–O–Al 126 to 137°) and 1 Ba at 2.83 to 3.02 Å. O4, O5, O7 and O8 have 1 B at 1.35 to 1.36 Å and 3 Ba at 2.65 to 2.97 Å. O6 has 1 B at 1.52 Å, 2 Al at 1.78 and 1.99 Å and 1 Ba at 3.22 Å. O9 has 1 B at 1.50 Å and 2 Al at 1.89 Å. O14, O15, O22, O23, O26 and O27 have 2 B at 1.38 to 1.52 Å (120 to 129° apart) and 2 Ba at 2.65 to 3.01 Å. O18, O19, O24, O25, O28, O29, O30 and O31 have 2 B at 1.38 to 1.50 Å (117 to 125° apart) and 1 Ba at 2.72 to 2.94 Å. O32 and O33 have 1 B at 1.44 to 1.45 Å, 1 Al at 1.75 to 1.76 Å (B–O–Al 135 to 136°) and 2 Ba at 2.71 to 2.78 Å. The shortest Al–Al distance is 2.90 Å, Ba–B 3.17 Å and Ba–Al 3.57 Å.", "Formation energy: −2.890 eV per atom, from bcc Ba (space group Im-3m), fcc Al (space group Fm-3m), α-rhombohedral B (space group R-3m) and O₂ molecules.", "Magnetism: no moments survive from a start with parallel spins.", "Band gap (rVV10): 4.23 eV, direct, at Γ."]}, "run_times": {"this_calculation": ["The learned potential PET-MAD, first guess at the structure, which DFT may not use (114 atoms): 1.8 min on 4 vCPUs (AMD EPYC).", "VASP, rVV10 single point, 2 runs (114 atoms): 34 min (4 k-points, spin-polarised, light settings) and 42 min (16 k-points) on 32 vCPUs (AMD EPYC).", "The learned potential PET-OMat, finite-difference Hessian to precondition DFT's relaxation (114 atoms): 91 s on 4 vCPUs (AMD EPYC).", "VASP, rVV10 relaxation (114 atoms, 4 k-points, 4 steps): 64 min on 32 vCPUs (AMD EPYC).", "VASP, rVV10 single point with band energies (114 atoms, 8 k-points, bands at 49 k-points): 2.4 h on 32 vCPUs (AMD EPYC).", "Together these used 153 vCPU-hours."]}}